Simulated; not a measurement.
{"formula": "OsO(PO4)", "space_group": "C2/c", "property": "magnetic ground state among collinear orders", "method": {"name": "r²SCAN", "program": "dft", "known_error": "On insulators without a U in our tests, it told rightly whether a magnet has a net moment or is an antiferromagnet in 124 of 135, missed measured ordered moments by 0.4 μB on average, and gave an order to 9 of 22 that really have none. Its competing phases and elements may have used any of our builds. Put on one zero, their energies agreed within 0.13 meV per atom in nine of ten, but about one magnetic run in fifty ended in another state."}, "notes": ["The moments are spins alone, and a site's is that within a sphere whose radius is about 0.4 of its atom's shortest bond. That holds only a third to three quarters of a 4d or 5d ion's spin.", "A label such as O2 counts that element's sites, in the structure's order.", "The values with spin–orbit coupling rest on a further run, with no atom moved and the spins started along c. All the others leave it out.", "With spin–orbit coupling a gap in r²SCAN is usually too narrow, so it needn't be nearer the real one than the gap without.", "The magnetic orders were compared without spin–orbit coupling, which is strong on Os, and can change which is lowest."], "caution": "Some of these results are doubtful; see the notes after them.", "values": {"magnetic_order": "antiferromagnetic", "kind_of_order_is_decided_in_this_method": true, "net_moment_μB_per_formula_unit": 0.0, "site_moments_μB": {"Os": [0.99, -0.99], "O2": [0.05, -0.05], "O3": [0.05, -0.05]}, "with_spin_orbit": {"sizes_of_spin_moments_μB": {"Os": 0.93}}, "without_it_on_the_same_k_points": {"sizes_of_spin_moments_μB": {"Os": 0.98}}, "list_of_orders": [{"order": "the ground state's order (spins opposed in all of the Os–Os pairs at 3.54 Å and all at 5.24 Å)", "energy_meV_per_magnetic_atom": -190}, {"order": "spins opposed in all of the Os–Os pairs at 3.54 Å and half at 5.24 Å", "energy_meV_per_magnetic_atom": -168}, {"order": "spins opposed in all of the Os–Os pairs at 3.54 Å and none at 5.24 Å", "energy_meV_per_magnetic_atom": -158}, {"order": "spins opposed in half of the Os–Os pairs at 5.24 Å (0.8 μB on only half of the Os)", "energy_meV_per_magnetic_atom": -55}, {"order": "parallel spins (0.4 μB on Os)", "energy_meV_per_magnetic_atom": 0}]}, "structure": {"cell": {"a": 6.697, "b": 8.058, "c": 7.122, "beta": 116.26}, "sites": [["Os", "4a", 0, 0, 0], ["P", "4e", 0, 0.329, 0.25], ["O", "4e", 0, 0.9328, 0.25], ["O", "8f", 0.0912, 0.2228, 0.1254], ["O", "8f", 0.1851, 0.4411, 0.4032]], "relaxed_in": "r²SCAN", "starting_structure": "a calculated one from the Open Quantum Materials Database"}, "ground_state": {"method": "r²SCAN", "program": "dft", "energy_above_hull_meV_per_atom": 0}, "notes_on_the_results": {"notes": ["By their coarse meshes of k-points, the list's energies can be several meV off.", "Spins are opposed in all of the Os–Os pairs at 3.56 Å. The spins form alternating (1 0 −1) layers, 2.9 Å apart. The pairs that O bridges at over 140° are Os–O–Os at 3.56 Å (146°), all opposed.", "This is the lowest state found from 13 collinear starts. The list's distances and energies, per Os, are from rougher runs with fewer k-points, on the structure relaxed from parallel spins. With the two compared states relaxed and with the full k-points, this state lies 210 meV per Os below parallel spins. The list leaves out further states, from −46 up. In the list, the states at −55 and 0 are metals.", "Without a U, the gap in r²SCAN of a compound with moments on an open d shell can be several times too narrow."]}}